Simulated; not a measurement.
{"formula": "Ti3Mn2Ga", "space_group": "P4/mmm", "property": "plasma frequency and Fermi velocity", "method": {"name": "r²SCAN", "program": "The DFT code and BoltzTraP2 26.3.1", "known_error": "In our tests on 28 metals, its plasma frequencies missed the measured ones by 13% in the median and were mostly too high, most of all in the magnets Fe and FeSn, at 1.7 and 2.6 times the measured."}, "notes": ["BoltzTraP2 interpolated the bands from 216 irreducible k-points. The sums over the Fermi surface are at 300 K, without spin–orbit coupling. The plasma frequency is Drude's, unscreened. All electrons are taken to have one mean free path λ, which isn't calculated. Correlations that make electrons heavier are left out."], "values": {"plasma_frequency_eV": 3.21, "rms_fermi_velocity_1e5_m_per_s": 3.62, "resistivity_times_mean_free_path_1e-16_ohm_m2": 18.8, "lowest_plasma_frequency_eV": 1.82, "highest_plasma_frequency_eV": 3.72, "resistivity_times_mean_free_path_along_best_axis_1e-16_ohm_m2": 14.2, "resistivity_times_mean_free_path_along_worst_axis_1e-16_ohm_m2": 53.5}, "structure": {"cell": {"a": 3.042, "c": 9.015}, "sites": [["Ti", "1a", 0, 0, 0], ["Ti", "2g", 0, 0, 0.3131], ["Mn", "2h", 0.5, 0.5, 0.1698], ["Ga", "1d", 0.5, 0.5, 0.5]], "relaxed_in": "r²SCAN", "starting_structure": "a calculated one from the Open Quantum Materials Database"}, "ground_state": {"method": "r²SCAN", "program": "dft", "energy_above_hull_meV_per_atom": 17, "magnetic_order": "none"}, "notes_on_the_results": {"notes": ["The plasma frequency is 3.72 eV in the ab plane and 1.82 along c, with a root mean square of 3.21. On their own k-mesh, these sums have 0.42 states per eV and atom at the Fermi level.", "The resistivity times λ is 14.2 × 10⁻¹⁶ Ω m² in the ab plane and 53.5 along c, with a harmonic mean of 18.8."]}, "run_times": {"this_property": ["r²SCAN single point with band energies, 3 runs (6 atoms, 486 k-points): from 10 s (bands at 98 k-points) to 18 s (bands at 320 k-points) on 4 vCPUs (AMD EPYC), summing to 44 s.", "BoltzTraP2, band interpolation and Boltzmann transport, 2 runs (6 atoms, 8 bands): 4 s (98 irreducible k-points) and 4 s (216 irreducible k-points) on 4 vCPUs (Intel Xeon).", "Together these used 3.5 vCPU-minutes."]}}